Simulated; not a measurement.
{"molecule": "Mo(NtBu)2Br2", "what": "How dibromobis(tert-butylimido)molybdenum ionises, takes up an electron and breaks into ions, in the gas", "formula": "C8H18Br2MoN2", "ligands": {"NtBu": "tert-butylimido"}, "about": "Each species is calculated as one molecule in vacuum, in its lowest form found. Molecules are chosen to fill series, and some have never been made.", "series": ["The ions of Mo(NtBu)2X2, in the gas", "The ions of Mo(NtBu)ₙBr2, in the gas", "The ions of Mo(NtBu)2Brₙ, in the gas", "Ions by the loss of NtBu from Mo(NtBu)2X2, in the gas", "Ions by the loss of NtBu from Mo(NtBu)2Brₙ, in the gas", "Ions by the loss of X from Mo(NtBu)2X2, in the gas", "Ions by the loss of Br from Mo(NtBu)ₙBr2, in the gas"], "method": {"program": "PySCF 2.15.1, with density fitting. Our own code converges most of its orbitals, by direct minimisation, moves the atoms, and does some of its sums in a faster order.", "structures": "Relaxed in ωB97X-D3(BJ) and def2-TZVP (def2-SVP on C and H past 12 atoms), with core potentials beyond Kr, and with diffuse s and p functions for an anion. Differences of its forces gave the harmonic vibrations. Hirshfeld's charges and spins rest on spherical, spin-restricted Hartree–Fock atoms in their ground configurations, with fractional fillings.", "search": "A neutral's shapes, conformers and spins were searched with the learned potential OrbMol-v2, and then with DFT. Each ion was relaxed in its likely spins, first in def2-SVP, from the neutral's structure, from forms that the potential proposed and, with up to 8 atoms, from stretched and bent ones. It's the lowest form that any start reached, even if its bonds changed. Other isomers weren't searched for, and may lie lower.", "energies": "Differences of single points on those structures, with all electrons and scalar relativity (X2C), in x2c-TZVPPall with diffuse s, p and d functions (on H, x2c-TZVPall with a diffuse s). Each electronic state is the lowest found in ωB97X-D3(BJ), and the other methods start from it. Open shells are unrestricted, and so is a singlet where that was found to lower it. The main method is ωB97M-V, whose VV10 term is added after convergence, and B2GP-PLYP is a double hybrid. Each species has the spin that is lowest in ωB97M-V, unless all three other functionals put another lower. PBE0, and r²SCAN more so, tend to spread a hole or an extra electron too widely, which makes such ions too stable. An anion counts only if it holds its electron, in ωB97M-V and at its own structure, since the energy of one that doesn't depends on the basis.", "shared_terms": "Every method's value includes the same spin–orbit shift, from two-component X2C with Boettger's screening, in a split-valence basis, with 30% exact and 70% non-collinear Slater exchange, whose spin part is scaled where a transition metal's spin would otherwise change. In tests that scaling itself lowered a state by up to 0.14 eV (2% of an ionisation energy), and which states had it isn't recorded. The shift can also miss much of a degenerate level's lowering, which matters most in small radicals of heavy metals. Adiabatic values and thresholds are for 0 K, with the same unscaled zero-point energies. Vertical ones have none. An affinity is positive where the anion lies below the neutral.", "neutrals_whose_search_was_refined_in_PBE0-D3(BJ)_in_dft": ["Mo(NtBu)2Br2", "Mo(NtBu)2Br"]}, "checks_against_measurements": ["On 24 measured vertical ionisation energies of transition metals' compounds (d⁰ and d¹⁰ halides and oxides, metallocenes and two carbonyls), ωB97M-V is off by a mean of 0.22 eV (2.3%), which passes the limit of 5% that was set beforehand, as do its trends. It had no case like this one, so this counts as unchecked.", "On 23 measured adiabatic ionisation energies of transition metals' compounds (small oxides, carbonyls, Cp compounds and three monofluorides), ωB97M-V is off by a mean of 0.22 eV (2.9%), which passes the limit of 5% that was set beforehand, as do its trends. It had no case like this one, so this counts as unchecked.", "On 36 measured adiabatic electron affinities of transition metals' compounds (mostly oxides and carbonyls, with only two halides), ωB97M-V is off by a mean of 0.20 eV (9.8%), which passes the limit of 12% that was set beforehand, as do its trends. It had no case like this one, so this counts as unchecked.", "On 14 measured vertical detachment energies (two thirds of them of metal halides' closed-shell anions), ωB97M-V is off by a mean of 0.13 eV (2.7%), but that is too few to judge. It gave no value for 1 more. Its mean signed error is -2.0%, and its largest is 0.22 eV. Its differences between related molecules are 17% off, and 5 of the 5 that are clearly not zero have the right sign. The other methods' mean errors are PBE0-D3(BJ) 11.1% on 14, r²SCAN-D4 15.0% on 14, B2GP-PLYP-D3(BJ) 5.4% on 14, CCSD(T) 1.2% on 14.", "On 16 measured thresholds of dissociative ionisation (of halomethanes, three hydrides and three carbonyls), ωB97M-V is off by a mean of 0.25 eV (2.1%), which passes the limit of 3% that was set beforehand, as do its trends. It had no case like this one, so this counts as unchecked.", "Vertical affinities and the other thresholds have no check of their own."], "check_of_the_search": "120 of these molecules, of up to 25 atoms, were drawn at random and calculated again from other starts, with twice the search. Of 63 main-group ones, 59 kept their ionisation energies and adiabatic affinity within 0.05 eV (about 0.5% of an ionisation energy), and in 1 a value changed by over 0.2 eV or only one search found the ion. Of 57 with a transition metal, 54 kept their ionisation energies and adiabatic affinity within 0.05 eV (about 0.5% of an ionisation energy), and in none a value changed by over 0.2 eV or only one search found the ion.", "check_in_a_second_code": "Psi4 1.11 repeated ωB97M-V's single points for 56 small molecules drawn at random, from its own first guess and with no search for the electronic state. Of 99 adiabatic ionisation energies and affinities, 88 agree within 0.02 eV (about 0.2% of an ionisation energy, or 1% of an affinity), and 9 differ by over 0.1 eV. In 8 of those Psi4's total energies are the higher, as they would be if it stopped in a higher state. The median difference is 0.3 meV. ", "doubts": ["Some of these results are doubtful; see the notes after them."], "ionisation": {"vertical_ionisation_energy": {"eV": {"ωB97M-V": 8.84, "PBE0-D3(BJ)": 8.52, "r²SCAN-D4": 8.32, "B2GP-PLYP-D3(BJ)": 9.28}, "agreement": "They agree on its sign, and span 0.96 eV (11% of ωB97M-V's).", "of_which_eV": {"spin–orbit": -0.01}}, "adiabatic_ionisation_energy": {"eV": {"ωB97M-V": 8.19, "PBE0-D3(BJ)": 7.9, "r²SCAN-D4": 7.76, "B2GP-PLYP-D3(BJ)": 8.64}, "agreement": "They agree on its sign, and span 0.88 eV (11% of ωB97M-V's).", "of_which_eV": {"zero-point": -0.06, "spin–orbit": 0.0}}, "the_ion's_relaxation_from_the_neutral's_structure_in_ωB97M-V_eV": -0.6, "the_orbital_that_is_emptied_in_ωB97M-V": {"percent_on": {"N 2p": 66, "C 2p": 11, "Br 4p": 11, "Mo 4d": 5}, "rms_radius_Å": 2.3, "without_that_electron_it_is_a": "doublet"}}, "attachment": {"vertical_electron_affinity": {"eV": {"ωB97M-V": 1.29, "PBE0-D3(BJ)": 1.1, "r²SCAN-D4": 0.92, "B2GP-PLYP-D3(BJ)": 0.73}, "agreement": "They agree on its sign, and span 0.56 eV (43% of ωB97M-V's).", "of_which_eV": {"spin–orbit": 0.0}}, "adiabatic_electron_affinity": {"eV": {"ωB97M-V": 1.94, "PBE0-D3(BJ)": 1.72, "r²SCAN-D4": 1.64, "B2GP-PLYP-D3(BJ)": 1.4}, "agreement": "They agree on its sign, and span 0.54 eV (28% of ωB97M-V's).", "of_which_eV": {"zero-point": 0.07, "spin–orbit": 0.0}}, "anion's_vertical_detachment_energy": {"eV": {"ωB97M-V": 2.41, "PBE0-D3(BJ)": 2.19, "r²SCAN-D4": 2.0, "B2GP-PLYP-D3(BJ)": 1.79}, "agreement": "They agree on its sign, and span 0.62 eV (26% of ωB97M-V's).", "of_which_eV": {"spin–orbit": -0.01}}, "the_ion's_relaxation_from_the_neutral's_structure_in_ωB97M-V_eV": -0.58, "the_extra_electron's_orbital_in_the_relaxed_anion_in_ωB97M-V": {"percent_on": {"Mo 4d": 62, "Br 4p": 17, "N 2p": 10, "beyond the free atoms' filled and partly filled shells": 6}, "rms_radius_Å": 1.8, "without_that_electron_it_is_a": "singlet"}}, "breaking": {"a_threshold_is": "The least energy that an electron has to bring, for two parts at rest in their lowest forms. An ion can appear later than that, since no barrier or rate of breaking is calculated, and attachment happens only at the molecule's resonances, which aren't calculated either. A negative threshold means that the step gives out energy. To break a bond into neutrals or an ion pair, an electron usually has to excite the molecule first, which can take several eV more than the energy given. Only the breaks that are listed were calculated, and another, such as one within a ligand or the loss of H2 or HX, may need less.", "breaks": [{"parts": [{"species": "Mo(NtBu)Br2", "name": "dibromo(tert-butylimido)molybdenum", "spins": {"Mo(NtBu)Br2": "triplet", "Mo(NtBu)Br2⁺": "doublet", "Mo(NtBu)Br2⁻": "quartet"}, "in_ωB97M-V_eV": {"adiabatic ionisation energy": 7.9, "adiabatic electron affinity": 1.7}}, {"species": "NtBu", "name": "tert-butylnitrene", "spins": {"NtBu": "triplet", "NtBu⁺": "doublet", "NtBu⁻": "doublet"}, "in_ωB97M-V_eV": {"adiabatic ionisation energy, to NtBu⁺ (rearranged)": 6.0, "adiabatic electron affinity": 0.28}, "notes": ["NtBu⁺ has 1 stretched or broken C–C bond (2.60 Å) and 1 new C–N contact at a bonding distance (1.42 Å)."]}], "thresholds": [{"bond dissociation energy at 0 K": "Mo(NtBu)2Br2 → Mo(NtBu)Br2 + NtBu", "eV": {"ωB97M-V": 4.19, "PBE0-D3(BJ)": 4.3, "r²SCAN-D4": 4.47, "B2GP-PLYP-D3(BJ)": 5.18}, "agreement": "They agree on its sign, and span 0.99 eV (24% of ωB97M-V's).", "of_which_eV": {"zero-point": -0.14, "spin–orbit": 0.0}}, {"dissociative ionisation": "e⁻ + Mo(NtBu)2Br2 → Mo(NtBu)Br2⁺ + NtBu + 2 e⁻", "eV": {"ωB97M-V": 12.08, "PBE0-D3(BJ)": 12.01, "r²SCAN-D4": 12.0, "B2GP-PLYP-D3(BJ)": 12.72}, "agreement": "They agree on its sign, and span 0.72 eV (6% of ωB97M-V's).", "of_which_eV": {"zero-point": -0.13, "spin–orbit": -0.01}, "dissociation_energy_of_Mo(NtBu)2Br2⁺_into_these_in_ωB97M-V_eV": 3.89}, {"dissociative ionisation": "e⁻ + Mo(NtBu)2Br2 → Mo(NtBu)Br2 + NtBu⁺ (rearranged) + 2 e⁻", "eV": {"ωB97M-V": 10.19, "PBE0-D3(BJ)": 10.22, "r²SCAN-D4": 10.38, "B2GP-PLYP-D3(BJ)": 11.19}, "agreement": "They agree on its sign, and span 1.00 eV (10% of ωB97M-V's).", "of_which_eV": {"zero-point": -0.14, "spin–orbit": 0.0}, "dissociation_energy_of_Mo(NtBu)2Br2⁺_into_these_in_ωB97M-V_eV": 1.99}, {"dissociative attachment": "e⁻ + Mo(NtBu)2Br2 → Mo(NtBu)Br2⁻ + NtBu", "eV": {"ωB97M-V": 2.49, "PBE0-D3(BJ)": 2.72, "r²SCAN-D4": 2.93, "B2GP-PLYP-D3(BJ)": 3.69}, "agreement": "They agree on its sign, and span 1.20 eV (48% of ωB97M-V's).", "of_which_eV": {"zero-point": -0.18, "spin–orbit": 0.0}, "dissociation_energy_of_Mo(NtBu)2Br2⁻_into_these_in_ωB97M-V_eV": 4.43}, {"dissociative attachment": "e⁻ + Mo(NtBu)2Br2 → Mo(NtBu)Br2 + NtBu⁻", "eV": {"ωB97M-V": 3.91, "PBE0-D3(BJ)": 4.1, "r²SCAN-D4": 4.19, "B2GP-PLYP-D3(BJ)": 4.94}, "agreement": "They agree on its sign, and span 1.03 eV (26% of ωB97M-V's).", "of_which_eV": {"zero-point": -0.22, "spin–orbit": 0.0}, "dissociation_energy_of_Mo(NtBu)2Br2⁻_into_these_in_ωB97M-V_eV": 5.84}, {"ion pair": "e⁻ + Mo(NtBu)2Br2 → Mo(NtBu)Br2⁻ + NtBu⁺ (rearranged) + e⁻", "eV": {"ωB97M-V": 8.49, "PBE0-D3(BJ)": 8.64, "r²SCAN-D4": 8.83, "B2GP-PLYP-D3(BJ)": 9.7}, "agreement": "They agree on its sign, and span 1.21 eV (14% of ωB97M-V's).", "of_which_eV": {"zero-point": -0.18, "spin–orbit": 0.0}}]}, {"parts": [{"species": "Mo(NtBu)2Br", "name": "bromobis(tert-butylimido)molybdenum", "spins": {"Mo(NtBu)2Br": "doublet", "Mo(NtBu)2Br⁺": "singlet", "Mo(NtBu)2Br⁻": "singlet"}, "in_ωB97M-V_eV": {"adiabatic ionisation energy": 7.34, "adiabatic electron affinity": 1.78}}, {"species": "Br", "name": "bromine atom", "spins": {"Br": "doublet", "Br⁺": "triplet", "Br⁻": "singlet"}, "in_ωB97M-V_eV": {"adiabatic ionisation energy": 11.71, "adiabatic electron affinity": 3.23}}], "thresholds": [{"bond dissociation energy at 0 K": "Mo(NtBu)2Br2 → Mo(NtBu)2Br + Br", "eV": {"ωB97M-V": 3.45, "PBE0-D3(BJ)": 3.65, "r²SCAN-D4": 3.75, "B2GP-PLYP-D3(BJ)": 4.06}, "agreement": "They agree on its sign, and span 0.61 eV (18% of ωB97M-V's).", "of_which_eV": {"zero-point": -0.05, "spin–orbit": -0.15}}, {"dissociative ionisation": "e⁻ + Mo(NtBu)2Br2 → Mo(NtBu)2Br⁺ + Br + 2 e⁻", "eV": {"ωB97M-V": 10.78, "PBE0-D3(BJ)": 10.81, "r²SCAN-D4": 10.85, "B2GP-PLYP-D3(BJ)": 10.81}, "agreement": "They agree on its sign, and span 0.07 eV (1% of ωB97M-V's).", "of_which_eV": {"zero-point": -0.02, "spin–orbit": -0.15}, "dissociation_energy_of_Mo(NtBu)2Br2⁺_into_these_in_ωB97M-V_eV": 2.59}, {"dissociative ionisation": "e⁻ + Mo(NtBu)2Br2 → Mo(NtBu)2Br + Br⁺ + 2 e⁻", "eV": {"ωB97M-V": 15.16, "PBE0-D3(BJ)": 15.4, "r²SCAN-D4": 15.56, "B2GP-PLYP-D3(BJ)": 15.73}, "agreement": "They agree on its sign, and span 0.57 eV (4% of ωB97M-V's).", "of_which_eV": {"zero-point": -0.05, "spin–orbit": -0.2}, "dissociation_energy_of_Mo(NtBu)2Br2⁺_into_these_in_ωB97M-V_eV": 6.96}, {"dissociative attachment": "e⁻ + Mo(NtBu)2Br2 → Mo(NtBu)2Br⁻ + Br", "eV": {"ωB97M-V": 1.67, "PBE0-D3(BJ)": 2.11, "r²SCAN-D4": 2.23, "B2GP-PLYP-D3(BJ)": 2.36}, "agreement": "They agree on its sign, and span 0.69 eV (41% of ωB97M-V's).", "of_which_eV": {"zero-point": -0.1, "spin–orbit": -0.15}, "dissociation_energy_of_Mo(NtBu)2Br2⁻_into_these_in_ωB97M-V_eV": 3.61}, {"dissociative attachment": "e⁻ + Mo(NtBu)2Br2 → Mo(NtBu)2Br + Br⁻", "eV": {"ωB97M-V": 0.22, "PBE0-D3(BJ)": 0.38, "r²SCAN-D4": 0.42, "B2GP-PLYP-D3(BJ)": 0.83}, "agreement": "They agree on its sign, and span 0.61 eV (277% of ωB97M-V's).", "of_which_eV": {"zero-point": -0.05, "spin–orbit": 0.01}, "dissociation_energy_of_Mo(NtBu)2Br2⁻_into_these_in_ωB97M-V_eV": 2.15}, {"ion pair": "e⁻ + Mo(NtBu)2Br2 → Mo(NtBu)2Br⁺ + Br⁻ + e⁻", "eV": {"ωB97M-V": 7.55, "PBE0-D3(BJ)": 7.55, "r²SCAN-D4": 7.53, "B2GP-PLYP-D3(BJ)": 7.58}, "agreement": "They agree on its sign, and span 0.05 eV (1% of ωB97M-V's).", "of_which_eV": {"zero-point": -0.02, "spin–orbit": 0.0}}]}], "notes": ["In ωB97M-V the lowest dissociative ionisation here is e⁻ + Mo(NtBu)2Br2 → Mo(NtBu)Br2 + NtBu⁺ (rearranged) + 2 e⁻, at 10.19 eV. Another is lower in B2GP-PLYP-D3(BJ).", "Of the thresholds given, the lowest whose ion keeps its own bonds is e⁻ + Mo(NtBu)2Br2 → Mo(NtBu)2Br⁺ + Br + 2 e⁻, at 10.78 eV.", "In ωB97M-V the lowest dissociative attachment here is e⁻ + Mo(NtBu)2Br2 → Mo(NtBu)2Br + Br⁻, at 0.22 eV. It's the lowest in the other methods too."]}, "structures": [{"species": "Mo(NtBu)2Br2", "spin": "singlet", "in_ωB97X-D3(BJ)": {"parts": [{"part": "Mo", "count": 1, "Hirshfeld_charge_e": 0.64}, {"part": "NtBu", "count": 2, "distances_Å": {"Mo–N": 1.702}, "Hirshfeld_charge_e": -0.1}, {"part": "Br", "count": 2, "distances_Å": {"Mo–Br": 2.431}, "Hirshfeld_charge_e": -0.22}], "angles_degrees": {"Br–Mo–Br": [120], "Br–Mo–N": [107], "N–Mo–N": [110]}, "zero_point_energy_eV": 7.008, "atoms_Å": "Mo 0.000 0.000 0.000; C 3.749 -0.595 -1.382; C 3.023 0.480 -0.559; C 3.669 0.633 0.824; C 3.000 1.812 -1.317; N 1.662 0.021 -0.365; H 3.256 -0.730 -2.356; H 3.737 -1.558 -0.850; H 4.796 -0.299 -1.554; H 3.133 1.383 1.423; H 4.718 0.950 0.718; H 3.644 -0.324 1.366; H 2.472 1.699 -2.276; H 4.028 2.151 -1.520; H 2.489 2.587 -0.729; C -1.831 3.192 1.640; C -0.531 2.947 0.861; C 0.687 3.262 1.736; C -0.514 3.764 -0.438; N -0.510 1.544 0.501; H -1.857 2.572 2.548; H -1.904 4.251 1.934; H -2.704 2.937 1.021; H 0.699 2.614 2.625; H 0.654 4.312 2.067; H 1.620 3.105 1.178; H 0.405 3.569 -1.009; H -0.564 4.840 -0.208; H -1.375 3.498 -1.069; Br -0.278 -1.474 1.913; Br -1.165 -0.480 -2.079"}}, {"species": "Mo(NtBu)2Br2⁺", "spin": "doublet", "⟨S²⟩_in_ωB97M-V": 0.83, "starts_relaxed": {"by the learned potential": 36, "by DFT": 3}, "in_ωB97X-D3(BJ)": {"parts": [{"part": "Mo", "count": 1, "Hirshfeld_charge_e": 0.72, "Hirshfeld_spin": -0.24}, {"part": "NtBu", "count": 2, "distances_Å": {"Mo–N": 1.726}, "Hirshfeld_charge_e": 0.21, "Hirshfeld_spin": 0.62}, {"part": "Br", "count": 2, "distances_Å": {"Mo–Br": 2.368}, "Hirshfeld_charge_e": -0.07, "Hirshfeld_spin": 0.0}], "angles_degrees": {"Br–Mo–Br": [119], "Br–Mo–N": [109], "N–Mo–N": [99]}, "zero_point_energy_eV": 6.948, "atoms_Å": "Mo 0.000 0.000 0.000; C 1.423 2.329 -2.833; C 2.104 1.220 -2.022; C 2.516 0.032 -2.916; C 3.296 1.739 -1.203; N 1.141 0.696 -1.091; H 1.098 3.150 -2.176; H 0.550 1.939 -3.377; H 2.139 2.733 -3.564; H 2.966 -0.774 -2.319; H 3.262 0.389 -3.641; H 1.652 -0.363 -3.470; H 2.986 2.558 -0.537; H 4.060 2.127 -1.894; H 3.743 0.934 -0.602; C -1.771 2.394 2.493; C -0.316 2.436 1.991; C 0.694 2.281 3.134; C -0.054 3.704 1.155; N -0.156 1.326 1.091; H -1.964 1.471 3.059; H -1.936 3.252 3.162; H -2.480 2.460 1.655; H 0.521 1.345 3.685; H 0.581 3.122 3.834; H 1.724 2.283 2.750; H 0.973 3.705 0.760; H -0.177 4.582 1.805; H -0.767 3.780 0.321; Br 0.999 -1.830 1.122; Br -2.060 -0.333 -1.120"}}, {"species": "Mo(NtBu)2Br2⁻", "spin": "doublet", "⟨S²⟩_in_ωB97M-V": 0.76, "starts_relaxed": {"by the learned potential": 36, "by DFT": 3}, "in_ωB97X-D3(BJ)": {"parts": [{"part": "Mo", "count": 1, "Hirshfeld_charge_e": 0.54, "Hirshfeld_spin": 0.83}, {"part": "NtBu", "count": 1, "distances_Å": {"Mo–N": 1.753}, "Hirshfeld_charge_e": -0.39, "Hirshfeld_spin": 0.0}, {"part": "NtBu", "count": 1, "distances_Å": {"Mo–N": 1.733}, "Hirshfeld_charge_e": -0.36, "Hirshfeld_spin": 0.01}, {"part": "Br", "count": 2, "distances_Å": {"Mo–Br": 2.532}, "Hirshfeld_charge_e": -0.4, "Hirshfeld_spin": 0.08}], "angles_degrees": {"Br–Mo–Br": [96], "Br–Mo–N": [110, 113], "N–Mo–N": [114]}, "zero_point_energy_eV": 6.941, "atoms_Å": "Mo 0.000 0.000 0.000; C 3.843 -0.955 -1.310; C 2.988 0.079 -0.559; C 3.540 0.290 0.860; C 2.985 1.413 -1.321; N 1.636 -0.430 -0.460; H 3.428 -1.128 -2.315; H 3.835 -1.915 -0.770; H 4.888 -0.613 -1.412; H 2.926 1.034 1.390; H 4.587 0.642 0.832; H 3.497 -0.653 1.426; H 2.563 1.272 -2.328; H 4.007 1.820 -1.418; H 2.354 2.141 -0.790; C -1.897 2.725 1.834; C -0.627 2.924 0.993; C 0.475 3.582 1.839; C -0.934 3.780 -0.245; N -0.165 1.638 0.541; H -1.685 2.055 2.682; H -2.277 3.687 2.221; H -2.680 2.251 1.222; H 0.714 2.946 2.706; H 0.157 4.573 2.205; H 1.392 3.704 1.241; H -0.023 3.913 -0.850; H -1.317 4.773 0.045; H -1.684 3.273 -0.871; Br -0.991 -1.596 1.697; Br -1.679 -0.471 -1.835"}}], "notes_on_the_results": {"doubts": ["ωB97M-V lies 0.44 eV outside the other functionals' range for e⁻ + Mo(NtBu)2Br2 → Mo(NtBu)2Br⁻ + Br, so the main value is unsure. In smaller compounds of transition metals where it did so, CCSD(T) usually lay towards the others.", "The double hybrid lies 0.86 eV outside the other functionals' range for e⁻ + Mo(NtBu)2Br2 → Mo(NtBu)Br2⁻ + NtBu⁺ (rearranged) + e⁻ (and over 0.6 eV for 5 more thresholds). Either side may be wrong, as where one determinant describes a species badly.", "In the reference determinant of B2GP-PLYP-D3(BJ), Mo(NtBu)2Br2⁺ is a mixture of spins (⟨S²⟩ is 1.09, against 0.75 for a pure doublet), which makes B2GP-PLYP-D3(BJ) less sure.", "The methods disagree on the spin of Mo(NtBu)Br2⁻: the doublet is lower in B2GP-PLYP-D3(BJ), by up to 0.13 eV. The relaxed Mo(NtBu)Br2⁻ is taken as the quartet in every method.", "In the reference determinant of B2GP-PLYP-D3(BJ), Mo(NtBu)2Br is a mixture of spins (⟨S²⟩ is 0.91, against 0.75 for a pure doublet), which makes B2GP-PLYP-D3(BJ) less sure.", "In the reference determinant of B2GP-PLYP-D3(BJ), Mo(NtBu)2Br2⁺ at the neutral's structure is a mixture of spins (⟨S²⟩ is 1.05, against 0.75 for a pure doublet), which makes B2GP-PLYP-D3(BJ) less sure."]}, "run_times": ["ωB97X-D3(BJ) relaxations of a neutral species, with its vibrations, and its single points in four functionals and with spin–orbit coupling, and its ions at that structure, its Hartree–Fock orbitals and its dipole in small fields, in PySCF, 2 runs (30 to 31 atoms): 4,548 to 4,965 s each on 16 vCPUs (AMD EPYC, Intel Xeon).", "search over the ions' shapes, conformers and spins, with the learned potential OrbMol-v2, 4 runs (14 to 31 atoms): 87 to 211 s each on 4 vCPUs (AMD EPYC, Intel Xeon).", "ωB97X-D3(BJ) relaxations of a cation, with its vibrations, and its single points in four functionals and with spin–orbit coupling, in PySCF, 2 runs (30 to 31 atoms): 3,227 to 8,568 s each on 16 vCPUs (AMD EPYC, Intel Xeon).", "ωB97X-D3(BJ) relaxations of an anion, with its vibrations, and its single points in four functionals and with spin–orbit coupling, in PySCF, 2 runs (30 to 31 atoms): 5,592 to 8,850 s each on 16 vCPUs (AMD EPYC).", "search over shapes, conformers and spins, with the learned potential OrbMol-v2, 2 runs (14 to 17 atoms): 24 to 55 s each on 4 vCPUs (AMD EPYC).", "ωB97X-D3(BJ) relaxations of a neutral species, with its vibrations, and its single points in four functionals and with spin–orbit coupling, and its ions at that structure, its Hartree–Fock orbitals and its dipole in small fields, in PySCF (17 atoms): 3,895 s on 8 vCPUs (Intel Xeon).", "ωB97X-D3(BJ) relaxations of a cation, with its vibrations, and its single points in four functionals and with spin–orbit coupling, in PySCF (17 atoms): 2,747 s on 8 vCPUs (Intel Xeon).", "ωB97X-D3(BJ) relaxations of an anion, with its vibrations, and its single points in four functionals and with spin–orbit coupling, in PySCF (17 atoms): 5,230 s on 8 vCPUs (AMD EPYC).", "ωB97X-D3(BJ) relaxations of a neutral species, with its vibrations, and its single points in four functionals and with spin–orbit coupling, and its ions at that structure, its Hartree–Fock orbitals and its dipole in small fields, in PySCF, 2 runs (1 to 14 atoms): 18 to 732 s each on 4 vCPUs (AMD EPYC).", "ωB97X-D3(BJ) relaxations of a cation, with its vibrations, and its single points in four functionals and with spin–orbit coupling, in PySCF, 2 runs (1 to 14 atoms): 17 to 588 s each on 4 vCPUs (AMD EPYC).", "ωB97X-D3(BJ) relaxations of an anion, with its vibrations, and its single points in four functionals and with spin–orbit coupling, in PySCF, 2 runs (1 to 14 atoms): 22 to 656 s each on 4 vCPUs (AMD EPYC)."]}